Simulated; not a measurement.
{"formula": "PbTe", "space_group": "Fm-3m", "property": "point defect", "of": {"defect": "Tm on Pb's site"}, "method": {"name": "r²SCAN+rVV10 supercell at one k-point, searched from several starting structures in PBEsol, corrected for its size, and set against HSE06's band edges, with the energies of the states that are stable or nearly so from a larger supercell of 128 atoms, with the 4f electrons of Tm held in the core, as many as Tm³⁺ has", "program": "VASP 6.6.1, with our DFT code for the band edges and the permittivity, and pydefect 0.10.1 for the correction", "known_error": "This sort of defect wasn't checked systematically, but donors' levels deeper than 0.1 eV were 0.4 eV from measured ones on average, and anion vacancies' 0.6 eV; any level at which the 4f shell of Tm gains or loses an electron is missing, and so is any charge that needs one; formation energies were 0.5 eV off for Schottky and Frenkel pairs, nearly all in halides, and a like calculation of neutral oxygen vacancies was 0.8 eV off; those tests had no larger supercell."}, "notes": ["Charges from +1 to −1 were calculated, in a supercell of 54 atoms whose images lie 13.8 Å apart. There, at one mean-value k-point, away from Γ, VASP relaxed seven defect structures with PBEsol, and then, with r²SCAN+rVV10, the best at each charge that the defect held. A relaxation stops, often at its first step in the second functional, once it is predicted to gain under 4 meV more in the first or 8 meV in the second, and that gain is counted. One that runs out of steps may have up to 50 meV left. The size correction (after Kumagai and Oba) uses a static permittivity of over 200.", "The remaining notes are on the crystal's structure and ground state.", "The ground state's two gaps alone don't show whether spin–orbit coupling has inverted the bands.", "Without spin–orbit coupling, the gap in r²SCAN+rVV10 of a compound of Pb, Bi or Po can be far wider than the real one, as it is in PbTe and Bi₂Te₃.", "With spin–orbit coupling a gap in r²SCAN+rVV10 is usually too narrow, unless the bands are inverted, so it needn't be nearer the real one than the gap without."], "caution": "Some of these results are doubtful; see the notes after them.", "structure": {"cell": {"a": 6.492}, "sites": [["Pb", "4a", 0, 0, 0], ["Te", "4b", 0.5, 0.5, 0.5]], "relaxed_in": "r²SCAN+rVV10", "starting_structure": "a measured one from the Crystallography Open Database"}, "values": {"host_band_gap_eV": 1.15, "stable_charges": [1, 0], "further_charges_may_be_stable": true, "transition_levels": [{"charges": "+1/0", "above_valence_band_eV": 1.15, "below_conduction_band_eV": 0.0, "kind": "shallow donor"}], "formation_energy_with_fermi_level_at_valence_band_top_eV": {"+1": -0.68, "0": 0.47}, "formation_energy_with_fermi_level_in_mid_gap_eV": -0.11, "growth_for_these_energies": {"favours_the_defect": "most", "chemical_potentials_from_elements_at_0_K_eV": {"Tm": -2.62, "Pb": 0.0}, "in_equilibrium_with": ["elemental Pb", "solid Tm₂Te₃ from the Materials Project"]}}, "ground_state": {"method": "r²SCAN+rVV10", "program": "our DFT code", "energy_above_hull_meV_per_atom": 0, "magnetic_order": "none"}, "notes_on_the_results": {"notes": ["Aligned by the mean electrostatic potential, HSE06's valence-band top lies 0.13 eV below r²SCAN+rVV10's, and its conduction-band bottom 0.01 eV above r²SCAN+rVV10's, whose gap is 1.02 eV with the supercell's settings. These values leave out spin–orbit coupling, which narrows the ground state's gap by 0.93 eV. Unless it is said below, a deep level stays put while those edges move, so its depth changes by that edge's shift.", "With r²SCAN+rVV10, VASP also relaxed the states that are stable or nearly so in a larger supercell, of 128 atoms whose images lie 18.4 Å apart, and corrected them likewise. That changed their energies by +0.07 eV at +1. The results include those changes, while the structures and any other state's energy are the first cell's. Counting from the valence-band top, the first cell alone gave (+1/0) shallow, under 0.01 eV from the conduction-band bottom by a hydrogen-like model.", "The level (+1/0) is shallow: no deeper state of its electron was found by a search that began in PBEsol, and a hydrogen-like model with a calculated band mass of 0.19 free-electron masses binds it by under 0.01 eV.", "At a charge of +1, it has 6 Te at 3.06 to 3.10 Å, where Pb had 6 Te at 3.25 Å.", "The 4f electrons of Tm are held in the core, so any band edge, level or trapping that they would bring is left out. At a charge of −1 the extra electrons spread widely from each of the search's usual starting structures that settled in PBEsol, whose conduction band lies too low. So three distorted starting structures were relaxed again at a k-point where that band lies 0.48 eV higher. None gave a settled structure with those electrons localised in the gap. A DX centre isn't ruled out.", "With the Fermi level less than 0.68 eV above the valence-band top its energy is below zero, so it would form until it had pushed the Fermi level back.", "Places off the site weren't searched at a charge of +1, and so small an ion may lie lower at one. Only the nearest neighbours are listed, so longer bonds may be left out."]}, "run_times": {"this_property": ["Our DFT code, r²SCAN single point, 2 runs (2 atoms): 3 s (8×8×8 k-mesh) and 6 s (5×5×5 k-mesh) on 4 vCPUs (Intel Xeon).", "Our DFT code, r²SCAN single point with band energies, 3 runs (2 atoms): from 3 s (5×5×5 k-mesh, bands at 47 k-points) to 5 s (5×5×5 k-mesh, bands at 13 k-points) on 4 vCPUs, summing to 12 s.", "Our DFT code, HSE06 single point with band energies (2 atoms, 6×6×6 k-mesh, bands at 1 k-point): 8 s on 16 vCPUs (AMD EPYC).", "Our DFT code, r²SCAN DFPT Γ-point phonons, permittivity and Born charges with their ground state (2 atoms, 7×7×7 k-mesh, 11×11×11 k-mesh for the density and further k-points of its own for the field's response): 38 s on 4 vCPUs (AMD EPYC).", "Our DFT code, r²SCAN DFPT Γ-point phonons with their ground state (2 atoms, 11×11×11 k-mesh): 12 s on 4 vCPUs (AMD EPYC).", "pydefect, finite-size charge corrections, 7 runs: 2 s each on 4 vCPUs (Intel Xeon), summing to 14 s.", "Its runs, timed or not, include those on the perfect crystal, and any on an element, but not those behind its hull of competing phases."]}}